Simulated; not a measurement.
{"formula": "La3Ag2Al4", "space_group": "C2/m", "property": "electric field gradients and quadrupole couplings", "method": {"name": "r²SCAN", "program": "dft", "known_error": "In our tests on 74 crystals, 83 quadrupole couplings of various elements lay typically 10% from the measured ones, and within 25% four times in five, though small ones can be far off."}, "notes": ["The gradients are for atoms at rest. Vzz is the tensor's principal value of largest size. A coupling is the size of eQVzz/h, for the isotope's tabulated quadrupole moment Q (Stone, IAEA, INDC(NDS)-0833, 2021). A site's number counts its element's sites in the structure's order."], "caution": "Some of these results are doubtful; see the notes after them.", "values": {"sites": {"La1": {"Vzz_1e21_V_per_m2": -1.46, "asymmetry": 0.51, "isotope": "139La", "quadrupole_coupling_size_MHz": 7.26, "highest_NQR_line_MHz": 1.51}, "La2": {"Vzz_1e21_V_per_m2": 5.94, "asymmetry": 0.85, "isotope": "139La", "quadrupole_coupling_size_MHz": 29.6, "highest_NQR_line_MHz": 5.85}, "Ag": {"Vzz_1e21_V_per_m2": 16.9, "asymmetry": 0.09}, "Al1": {"Vzz_1e21_V_per_m2": 1.85, "asymmetry": 0.11, "Vzz_axis": "at 70° to its shortest bond (to Al)", "isotope": "27Al", "quadrupole_coupling_size_MHz": 6.55, "highest_NQR_line_MHz": 1.96}, "Al2": {"Vzz_1e21_V_per_m2": 1.99, "asymmetry": 0.37, "Vzz_axis": "at 80° to its shortest bond (to Al)", "isotope": "27Al", "quadrupole_coupling_size_MHz": 7.04, "highest_NQR_line_MHz": 2.06}}}, "structure": {"cell": {"a": 11.328, "b": 4.725, "c": 8.916, "beta": 112.72}, "sites": [["La", "2a", 0, 0, 0], ["La", "4i", 0.3229, 0, 0.3467], ["Ag", "4i", 0.4063, 0, 0.7353], ["Al", "4i", 0.0194, 0, 0.3604], ["Al", "4i", 0.2591, 0, 0.9241]], "relaxed_in": "r²SCAN", "starting_structure": "a calculated one from the Alexandria database"}, "ground_state": {"method": "r²SCAN", "program": "dft", "energy_above_hull_meV_per_atom": 29, "magnetic_order": "none"}, "notes_on_the_results": {"notes": ["By Löwdin's projections, Al1's p orbital along the axis of Vzz holds 0.73 electrons, and the two across it 0.87 each on average; Al2's p orbital along the axis of Vzz holds 0.69 electrons, and the two across it 0.81 each on average. These counts move charge from anions to cations, so they compare only between sites with like neighbours, and to about 0.03 electron. In our tests an imbalance of under 0.2 electron followed the gradient poorly.", "At La1, La2 and Ag, a coarser mesh of k-points may change the gradient by up to a quarter, or by 0.04 × 10²¹ V/m² where it is small.", "Where the asymmetry is near 1, Vzz's sign and axis say little.", "The remaining notes are on the crystal's structure and ground state.", "The crystal's relaxation moved far from the starting structure."]}, "run_times": {"this_property": ["r²SCAN single point with electric field gradients, 2 runs (9 atoms): 10 s (864 k-points) and 27 s (1,944 k-points) on 16 vCPUs (AMD EPYC).", "r²SCAN single point (9 atoms, 480 k-points): 8 s on 16 vCPUs (AMD EPYC).", "Together these used 12 vCPU-minutes."]}}